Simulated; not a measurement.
{"formula": "Nb3Te0.25Au0.75", "space_group": "Pm-3n", "property": "random alloy", "of": {"alloy": "Nb3Te1-xAux", "x": 0.75}, "method": {"name": "r²SCAN on a special quasirandom cell of 64 atoms, at 0 K and without the entropy of mixing", "program": "The DFT code, and icet 4.0 for the arrangement", "known_error": "We have no test on such alloys, and in our tests on eight alloys of two metals, the mixing energy missed the measured or fitted one by 17 meV per atom on average, and by 48 in Cu–Au."}, "notes": ["The cell holds only 4 Te atoms, so it is a rough stand-in for a random alloy.", "The distances are means over each shared site's 12 nearest atoms.", "The formation energy is relative to bcc Nb, fcc Au and trigonal Te."], "values": {"mixing_energy_meV_per_atom": 9.4, "interaction_parameter_eV_per_shared_site": 0.201, "formation_energy_eV_per_atom": -0.145, "net_spin_moment_μB_per_atom": 0.0, "density_g_per_cm3": 10.62, "volume_Å3_per_atom": 17.91, "volume_above_vegards_law_percent": 0.1, "mean_nearest_neighbour_distances_Å": {"Nb–Te": 2.93, "Nb–Au": 2.93}}, "structure": {"cell": {"a": 5.233}, "sites": [["Nb", "6c", 0.25, 0, 0.5], [{"Te": 0.25, "Au": 0.75}, "2a", 0, 0, 0]], "relaxed_in": "r²SCAN", "starting_structure": "one between the relaxed Nb3Te and Nb3Au, both begun in the structure of Nb3Te, which is a measured one from the Crystallography Open Database"}, "ground_state": {"method": "r²SCAN", "program": "dft", "energy_above_hull_meV_per_atom": 25}, "notes_on_the_results": {"notes": ["Among measured and predicted phases the hull is of Nb13Au3 (Pmmm), Nb9Te8 (P1) and Nb3Au2 (I4/mmm), and lies 16 meV per atom below the end members in this structure, from which the mixing energy is taken.", "The mixing energy takes the end members on the cell's own k-points, and would be 9.3 meV per atom with them on their usual meshes. In our tests on small cells of metals, the k-points left errors of up to 4 meV per atom in the mixing energy.", "The cell's spins were started in the ferromagnetic order that was found for Nb3Au. No other start was tried, so a lower state may exist, and a real alloy's spins may be disordered. The mixing energy is taken from each end member's own lowest state, which for Nb3Te has no moments.", "The cell ended with next to no moment.", "The structure is the supercell's average, in Nb3Te's symmetry, and the atoms lie up to 0.10 Å from its sites. A learned potential took the relaxation's first steps, and DFT finished it."]}, "run_times": {"this_property": ["The learned potential PET-MAD, first guess at the structure, which DFT may not use, 2 runs (8 atoms): 10 to 11 s each on 4 vCPUs (Intel Xeon).", "r²SCAN single point, 5 runs (8 atoms): from 5 s (686 k-points) to 8 s (256 k-points, spin-polarised, light settings) on 4 vCPUs (AMD EPYC), summing to 32 s.", "r²SCAN relaxation (8 atoms, 256 k-points, 4 steps): 5 s on 4 vCPUs (AMD EPYC).", "r²SCAN single point with band energies (8 atoms, 500 k-points, bands at 78 k-points): 9 s on 4 vCPUs (AMD EPYC).", "r²SCAN single point with density of states (8 atoms, 128 k-points, 1,024-point k-mesh for the density of states): 9 s on 4 vCPUs (AMD EPYC).", "r²SCAN+SOC single point with density of states (8 atoms, 128 k-points, 1,024-point k-mesh for the density of states): 8 s on 16 vCPUs (AMD EPYC).", "r²SCAN single point, 13 runs: from 6 s (8 atoms, 256 k-points, light settings) to 1.9 min (16 atoms, 128 k-points, spin-polarised, light settings) on 4 vCPUs (AMD EPYC), summing to 6.4 min.", "r²SCAN single point, 3 runs: from 12 s (16 atoms, 128 k-points, spin-polarised, light settings) to 5.1 min (64 atoms, 100 k-points) on 16 vCPUs (AMD EPYC), summing to 5.6 min.", "r²SCAN relaxation (8 atoms, 256 k-points, spin-polarised, 4 steps): 18 s on 4 vCPUs (AMD EPYC).", "r²SCAN relaxation, 2 runs (64 atoms, 45 k-points, spin-polarised): 14 min (4 steps) and 15 min (5 steps) on 16 vCPUs (AMD EPYC).", "r²SCAN single point with band energies (8 atoms, 686 k-points, bands at 78 k-points, spin-polarised): 12 s on 16 vCPUs (AMD EPYC).", "The learned potential PET-OMat, relaxations of the shaken end members, with the choice of their supercell (64 atoms): 21 s on 4 vCPUs (Intel Xeon).", "icet and the learned potential PET-OMat, search for a special quasirandom structure, and its relaxation to start DFT from (64 atoms): 25 s on 4 vCPUs (Intel Xeon).", "r²SCAN relaxation, unconverged (64 atoms, 45 k-points, spin-polarised, 6 steps): 21 min on 16 vCPUs (AMD EPYC).", "Together these used 16 vCPU-hours.", "Of these, the runs added for a random alloy's supercell (methods run: a learned potential, r²SCAN) used 16 vCPU-hours.", "A calculation may also rest on runs that weren't added for it.", "Its runs, timed or not, include those on its pure end members."]}}